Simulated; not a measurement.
{"formula": "LiMo6S8", "space_group": "R-3", "property": "electric field gradients and quadrupole couplings", "method": {"name": "r²SCAN", "program": "dft", "known_error": "In our tests on 74 crystals, 83 quadrupole couplings of various elements lay typically 10% from the measured ones, and within 25% four times in five, though small ones can be far off."}, "notes": ["The gradients are for atoms at rest. Vzz is the tensor's principal value of largest size. A coupling is the size of eQVzz/h, for the isotope's tabulated quadrupole moment Q (Stone, IAEA, INDC(NDS)-0833, 2021). A site's number counts its element's sites in the structure's order.", "The remaining notes are on the crystal's structure and ground state.", "A real form can lie above another if it is made at high pressure or temperature. DFT can also misrank two forms, as r²SCAN puts rutile above anatase, and hcp Co above bcc."], "caution": "Some of these results are doubtful; see the notes after them.", "structure": {"cell": {"a": 9.334, "c": 10.873}, "sites": [["Li", "3a", 0, 0, 0], ["Mo", "18f", 0.0139, 0.1723, 0.3928], ["S", "6c", 0, 0, 0.2213], ["S", "18f", 0.018, 0.3805, 0.2499]], "relaxed_in": "r²SCAN", "starting_structure": "a calculated one from the Materials Project"}, "values": {"sites": {"Li": {"Vzz_1e21_V_per_m2": -0.24, "asymmetry": 0.0, "Vzz_axis": "along c (towards a neighbouring S)", "isotope": "7Li", "quadrupole_coupling_size_MHz": 0.237, "highest_NQR_line_MHz": 0.118}, "Mo": {"Vzz_1e21_V_per_m2": 2.69, "asymmetry": 0.73, "isotope": "95Mo", "quadrupole_coupling_size_MHz": 1.43, "highest_NQR_line_MHz": 0.396}, "S1": {"Vzz_1e21_V_per_m2": -0.43, "asymmetry": 0.0, "isotope": "33S", "quadrupole_coupling_size_MHz": 0.717, "highest_NQR_line_MHz": 0.358}, "S2": {"Vzz_1e21_V_per_m2": -4.23, "asymmetry": 0.62, "isotope": "33S", "quadrupole_coupling_size_MHz": 7.11, "highest_NQR_line_MHz": 3.77}}}, "ground_state": {"method": "r²SCAN", "program": "dft", "energy_above_hull_meV_per_atom": 28, "magnetic_order": "none"}, "notes_on_the_results": {"notes": ["At Mo, S1 and S2, a coarser mesh of k-points may change the gradient by up to a quarter, or by 0.04 × 10²¹ V/m² where it is small.", "The remaining notes are on the crystal's structure and ground state.", "Another structure of this formula, one from the Materials Project in space group P-1, lies 6 meV per atom below the crystal."]}, "run_times": {"this_property": ["r²SCAN single point with electric field gradients, 2 runs (15 atoms): 7 s (324 k-points) and 12 s (686 k-points) on 16 vCPUs (AMD EPYC)."]}}